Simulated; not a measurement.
{"formula": "TiNiSn", "space_group": "F-43m", "property": "second-order optical susceptibility", "method": {"name": "r²SCAN perturbation theory to third order, for the electrons at low frequency with the ions held", "program": "The DFT code, with our own scripts for the figures over directions", "known_error": "In our tests on CdTe, ZnGeP₂, GaAs and ZnO, whose gaps in r²SCAN are under 1.5 eV, the largest entries were 1.2, 1.2, 1.35 and 3.2 times those measured with infrared light (ZnO's by Zu et al., arXiv:2304.14532), and a smaller entry was far rougher."}, "notes": ["The response has local fields but no excitons, and keeps r²SCAN's own gap, which is about 0.5 eV on its k-mesh, though a mesh can miss the band edges.", "d is half of χ⁽²⁾, in Voigt's notation with x, y and z along a, b and c. Symmetry, and Kleinman's at low frequency, gives the entries that aren't listed, and all change sign in the inverted crystal.", "A powder's d is Kurtz and Perry's root mean square over orientations, which ignores phase matching. The largest d is a size, without its sign.", "A direction in square brackets is a lattice vector's.", "The values leave out spin–orbit coupling.", "The remaining notes are on the crystal's structure and ground state.", "In an intermetallic compound, boride, carbide or silicide of a transition metal, the gap in r²SCAN can be too wide as well as too narrow."], "caution": "The crystal's structure or ground state is in some doubt; see the notes after the results.", "values": {"powder_d_pm_per_V": 19.9, "largest_d_with_pump_and_harmonic_polarised_alike_pm_per_V": 27.2, "light_polarised_for_that_d": "along [111]", "d_pm_per_V": {"d14": -23.5}, "refractive_index": 4.631, "miller_ratio_pm_per_V": 0.002}, "structure": {"cell": {"a": 5.905}, "sites": [["Ti", "4a", 0, 0, 0], ["Ni", "4c", 0.25, 0.25, 0.25], ["Sn", "4b", 0.5, 0.5, 0.5]], "relaxed_in": "r²SCAN", "starting_structure": "a calculated one from the Materials Project"}, "ground_state": {"method": "r²SCAN", "program": "dft", "energy_above_hull_meV_per_atom": 0, "magnetic_order": "none"}, "notes_on_the_results": {"notes": ["Miller's ratio is the powder's d over the cube of the mean linear susceptibility. The run bounds its own numerical error at 0.16 pm/V in an entry of d.", "The remaining notes are on the crystal's structure and ground state.", "Learned potentials relaxed some other structures of this formula and put them higher, and DFT didn't calculate them, so one may still be lower."]}, "run_times": {"this_property": ["r²SCAN DFPT Raman tensors and χ⁽²⁾ with their ground state (3 atoms, 6×6×6 k-mesh, 6×6×6 k-mesh for the density and further k-points of its own for the field's response): 19 s on 16 vCPUs (AMD EPYC)."]}}